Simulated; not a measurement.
{"formula": "Mo5B2P", "space_group": "I4/mcm", "property": "surface energy and work function", "of": {"face": "(1 0 1)", "terminations": ["half a plane of Mo, with P at 0.30 Å beneath it as cut", "half a plane of Mo, with B at 0.40 Å beneath it as cut"]}, "method": {"name": "r²SCAN on a slab", "program": "dft", "known_error": "In our r²SCAN tests, work functions were 0.2 eV too low on average and up to 0.7 (37 faces of 16 crystals), and five elements' mean surface energies within 21% of measurement; compounds' are untested."}, "notes": ["The surface stress is rough: in our test on one face of a metal, it went from 0.8 to 1.9 N/m with the mesh and the thickness.", "The cut leaves half of one plane on each side, and a face that ends in a whole plane can have very different values.", "The slab's two sides differ, so its energy and stress are their means, and any pair of numbers is in the order of the terminations.", "The slab is bare and stoichiometric. A learned potential (PET-OMat) chose its cut and starting positions, from which r²SCAN relaxed it, with its middle held. A reconstruction may have been missed, and no other thickness was tried."], "structure": {"cell": {"a": 5.972, "c": 11.091}, "sites": [["Mo", "4c", 0, 0, 0], ["Mo", "16l", 0.1664, 0.6664, 0.14], ["B", "8h", 0.3818, 0.8818, 0], ["P", "4a", 0, 0, 0.25]], "relaxed_in": "r²SCAN", "starting_structure": "a calculated one from the Materials Cloud three-dimensional crystals database, as copied in the data set Massive Atomic Diversity", "slab": {"atoms": 64, "thickness_A": 10.5, "surface_cell": {"a": 6.97, "b": 10.95, "gamma": 99.7}}}, "values": {"mean_surface_energy_J_per_m2": 2.91, "work_function_eV": [4.2, 4.38], "mean_tensile_surface_stress_averaged_over_directions_N_per_m": 2.5, "outer_atoms_move_out_from_slab_middle_A": [{"Mo": -0.23}, {"Mo": -0.32}]}, "ground_state": {"method": "r²SCAN", "program": "dft", "energy_above_hull_meV_per_atom": 0, "magnetic_order": "none"}, "notes_on_the_results": {"notes": ["The cut breaks 38.6 Mo–Mo (2.71 to 3.15 Å), 19.9 Mo–B (2.32 to 2.39 Å) and 13.3 Mo–P (2.54 to 2.77 Å) bonds per nm², for the two new faces together.", "Another cut of this face gives 2.87 J/m², as the mean of its two sides.", "Another cut of this face gives 2.9 J/m²."]}, "run_times": {"this_property": ["The learned potential PET-OMat, first guess at the structure, which DFT may not use (16 atoms): 7 s on 4 vCPUs (AMD EPYC).", "The learned potential PET-OMat, screening and relaxations of candidate slabs, 3 runs (at most 112 atoms): from 75 s (1 face) to 1.7 min (13 faces) on 16 vCPUs, summing to 4.2 min.", "r²SCAN relaxation in a fixed cell, 7 runs (cell with vacuum): from 24 s (32 atoms, 49 k-points, 5 steps) to 4.2 min (96 atoms, 18 k-points, 7 steps) on 16 vCPUs (AMD EPYC), summing to 12 min.", "r²SCAN single point, 14 runs: from 16 s (16 atoms, 1,024 k-points) to 3.4 min (96 atoms, 32 k-points, cell with vacuum) on 16 vCPUs (AMD EPYC), summing to 16 min.", "Together these used 8.6 vCPU-hours.", "These runs were for 7 cuts of its faces together."]}}